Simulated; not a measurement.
{"formula": "Sr2AlRuO6", "space_group": "R-3m", "property": "band gap", "method": {"name": "HSE06, without phonons or spin–orbit coupling", "program": "dft", "known_error": "In our one test on a magnet of a 4d or 5d metal HSE06's gap was about 2 eV wider than the measured one, and in 44 magnetic insulators of 3d metals it missed by 0.7 eV on average."}, "notes": ["Excitations within a partly filled d shell can absorb light far below this gap.", "Coordinates of k are in the reciprocal axes of the conventional cell.", "The remaining notes are on the crystal's structure and ground state.", "r²SCAN can choose the wrong magnetic order, or give one to a crystal that really has none."], "caution": "The crystal's structure or ground state is in some doubt; see the notes after the results.", "values": {"band_gap_eV": 2.51, "gap_type": "indirect", "valence_top_at": "zone-boundary point k = (0.5, 0, 0.5)", "conduction_bottom_at": "zone-boundary point k = (0, 0, 1.5)", "least_direct_gap_eV": 2.56, "least_direct_gap_at": "zone-boundary point k = (0.5, 0, 0.5)"}, "structure": {"cell": {"a": 5.51, "c": 27.475}, "sites": [["Sr", "6c", 0, 0, 0.1303], ["Sr", "6c", 0, 0, 0.2835], ["Al", "3a", 0, 0, 0], ["Al", "3b", 0, 0, 0.5], ["Ru", "6c", 0, 0, 0.4085], ["O", "18h", 0.1552, 0.8448, 0.4568], ["O", "18h", 0.1627, 0.8373, 0.039]], "relaxed_in": "r²SCAN", "starting_structure": "a calculated one from the Alexandria database"}, "ground_state": {"method": "r²SCAN", "program": "dft", "energy_above_hull_meV_per_atom": 55, "band_gap_eV": 1.2, "magnetic_order": "antiferromagnetic"}, "notes_on_the_results": {"notes": ["The remaining notes are on the crystal's structure and ground state.", "The crystal lies 55 meV per atom above another structure of this formula, one from Alexandria in space group Fm-3m.", "The ground state leaves out spin–orbit coupling, which is strong on Ru, and can change or remove the moments, and with them the order and any gap."]}, "run_times": {"this_property": ["HSE06 single point (20 atoms, 32 k-points, spin-polarised): 30 s on 16 vCPUs (AMD EPYC)."]}}